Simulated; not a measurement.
{"reaction": "[GeCl(OH)₃] + 2 e⁻ ⇌ [GeOCl(OH)]²⁻ + H₂O", "what": "Reduction of Ge(IV) with 1 × chloride, at a net charge of 0, to Ge(II), with no proton", "ligand": {"name": "chloride", "as_a_neutral_molecule": "HCl", "SMILES_without_its_movable_protons,_and_with_its_donors_numbered": "[Cl-:1]"}, "about": "An equilibrium in water at 25 °C and infinite dilution, of the sort that decides what wet etches, cleans and polishes dissolve and keep in solution. A complex here has one central atom, and is given in its lowest form found, with whatever number of bound waters that has. Ions and ligands are crossed to fill series, so many of these species would really precipitate, polymerise or react further, or form too slowly to be seen, and none of that is considered.", "series": ["Reduction of M(IV) with 1 × chloride, at a net charge of 0, to M(II), with no proton", "Reduction of Ge(IV) with 1 × L, at a net charge of 0, to Ge(II), with no proton", "Reduction of Ge(IV) with n × chloride, at a net charge of 0, to Ge(II), with no proton", "Reduction of Ge(IV) with 1 × chloride, at a net charge of q, to Ge(II), with no proton"], "method": {"solvent": "There are two models of the water, both inside a continuum. The fuller one gives each solute 12 explicit outer waters, beyond any that are bound to its centre. The other has no outer waters. The continuum has no hydrogen bonds, and hydrates small or highly charged ions too weakly, so without outer waters a reaction that neutralises charge is often too favourable by many powers of ten.", "structures": "The learned potential OrbMol-v2, with a cheap continuum and corrections from DFT, searched the number of bound waters, the donors, the protons' places, the shape and the conformation. The lowest forms were then relaxed in B3LYP-D4 by PySCF, in C-PCM water with SMD's radii, with def2-SVP on H to F, def2-TZVP on heavier atoms (less the main groups' f functions), and diffuse functions on N, chalcogens and halogens. They were ranked by their free energy in ωB97M-V, the main method, less 8 kJ/mol for each bound water, which is our estimate of its gain from outer waters. The lowest was given outer waters, as were any close second and any likely form with one or two more bound waters, which may last only among outer ones. The lowest of those was then taken, by that method and the potential's vibrations, or by DFT's own where those were in doubt. It's used in every method. The model with no outer waters uses the form from which that cluster was begun, which needn't be its own lowest. Except under its clusters, a species is described below as it is with no outer waters.", "outer_waters": "The learned potential searched about 250 arrangements of the outer waters on that form, and B3LYP-D4 relaxed the whole of the likeliest cluster in which the solute keeps its protons and ligands. Its vibrations are from one-sided differences of DFT's forces, less the potential's estimate of their anharmonic error. A solute X has the chemical potential of X(H₂O)₁₂, less that of (H₂O)₁₂ at a twelfth of the liquid's concentration. One minimum so stands for the liquid's many arrangements. Bound waters may come off as it relaxes, which leaves more than 12 outer ones, and those further ones are subtracted at water's own chemical potential. The solute's conformation isn't searched again among the waters, so it may keep an inner hydrogen bond that they would really open. A free ligand, or an ion with only water's ligands, usually has the mean of two or three independent searches. Any CCSD(T) value with outer waters is ωB97M-V's, plus what CCSD(T) changes in the reaction without them, in which each proton is for this counted as H₃O⁺ less H₂O. There is none if a species has another form among the waters.", "free_energies": "All methods share the terms for nuclear motion: a rigid rotor with B3LYP-D4's unscaled harmonic vibrations, from differences of its forces, with Grimme's free-rotor entropy for modes under about 100 cm⁻¹. Small imaginary wavenumbers, which waters' nearly free turns often give, count as real. The terms include the spin's multiplicity and the symmetry number, which for a complex and its clusters is that of its donors on the nearest ideal polyhedron, halved if it's chiral and its ligand isn't. A linear complex has the whole molecule's, if that is larger. Other forms, conformers and orbital degeneracy aren't counted. Solutes are at 1 mol/L, and water is the pure liquid.", "energies": "Final energies are single points by PySCF, in the def2-TZVPD basis with density fitting, in SMD's continuum of water at 25 °C, with SMD18's radii for Br and I and at least 2 Å for each metal. Elements past Kr have def2's scalar-relativistic core potentials, and there is no other relativity, no spin–orbit coupling and no counterpoise correction. The second continuum is C-PCM, with 1.2 times the van der Waals radii (1.32 Å for H, and at least 2.4 Å for metals) and no surface tensions. The values in a vacuum are on the same structures. There most ions with two or more negative charges don't bind their last electrons, which only the basis holds in. CCSD(T) is a composite estimate of its basis limit in a vacuum, with ωB97M-V's solvation energy added: Hartree–Fock in quadruple zeta, MP2's correlation extrapolated from triple and quadruple zeta (both by PySCF), and Psi4's DLPNO-CCSD(T) less its local MP2 in triple zeta, with its normal cut-offs, but for a tight one on pairs and looser ones on triples. The bases are jun-cc-pV(n+d)Z for H, B to F and Al to Cl, cc-pwCVnZ for the d block, and aug-cc-pwCVnZ less its highest diffuse shell for the heavier p block, with core potentials from Cu on. The d block's outer cores and the heavier p block's d shells are correlated, and other cores are frozen. On 14 small reactions of ours, the local approximation was 0.014 eV (0.6% of their mean size) from canonical CCSD(T) on average, and at most 0.04 eV (3%), and bound every complex a little too weakly.", "water": "With outer waters, a water molecule's chemical potential is the step from (H₂O)₁₂ to (H₂O)₁₃, by the means of about 16 searches of each. Without them, it's that of one molecule in the continuum, at 55.34 mol/L.", "protons": "With outer waters, the proton's chemical potential is calculated, as the step from (H₂O)₁₂ to H⁺(H₂O)₁₂. Without them it isn't calculated: its hydration free energy is −1112.5 kJ/mol, which Tissandier and colleagues derived from measurements (as given by Kelly, Cramer and Truhlar, J. Phys. Chem. B 111, 408).", "electrons": "The electron is at the standard hydrogen electrode, with H₂ gas at 1 bar calculated in the same method.", "properties": "Charges, spins and Wiberg's bond orders are of ωB97M-V's orbitals in SMD, in intrinsic atomic orbitals that are built on the free atoms' Hartree–Fock orbitals. The frontier levels are that calculation's too, where the lowest empty one is often a diffuse state, and the dipole is about the centre of mass.", "tests": "Of 464 species that were searched again with twice the starts, 13 came out over 14 kJ/mol lower with outer waters, which is 2.5 powers of ten in a constant, and 13 as much higher. The largest fall was 25 kJ/mol. Of 925 searches of outer waters on ions that had several, 1 ended over 25 kJ/mol above their middle one, or the lower of two. Such a stray is left out, but wouldn't be noticed in a complex with a ligand, which nearly always has only one. In 189 reactions with no outer waters, ωB97M-V/def2-QZVPPD was 2.9 kJ/mol from the main method on average (4.2% of their free energies' mean size). In 189 reactions with no outer waters, ωB97M-V by Psi4 was 0.9 kJ/mol from the main method on average (1.3% of their free energies' mean size).", "runs": "The runs below include those on rival forms, whose warnings needn't apply to the forms that are used."}, "results": [{"model": "with 12 outer waters", "equation": "[GeCl(OH)₃] + 2 e⁻ ⇌ [GeOCl(OH)]²⁻ + H₂O", "known_error": "Against 76 potentials that were measured, or follow from measured constants, ωB97M-V's values with 12 outer waters were 0.20 V off on average (34% of their mean size), with a mean error of +0.12. The other methods' average misses were: PBE0-D3(BJ) 0.19, r²SCAN-D4 0.31, CCSD(T) 0.08 (on 12). Between like-charged cases that differ only in the ion or the ligand, the 104 changes were off by 35% of their measured mean size, and 96% of the 83 of 0.2 V or more had the right sign. Within one oxidation state, the 46 changes were off by 14% of their measured mean size, and 100% of the 35 of 0.2 V or more had the right sign. The check of ωB97M-V, whose marks were 0.3 V, 50% and 85%, was passed. For the 2 with this case's charges, the mean error was −0.18. For the 6 with this ligand, the mean error was +0.02, with a standard deviation of 0.19. Too few have this ion to give an error for those.", "scatter": "Independent searches of one solute's outer waters scatter by about 6 kJ/mol, which here is a standard deviation of about 0.04 in the value.", "standard potential against the hydrogen electrode, in V": {"ωB97M-V": -0.76, "PBE0-D3(BJ)": -0.68, "r²SCAN-D4": -0.72, "CCSD(T)": -0.74}, "agreement": "The 4 methods agree in sign, and span 0.08, or 11% of ωB97M-V's value. They share the structures and the model of the water, whose errors aren't in that spread."}, {"model": "with no outer waters", "equation": "[GeCl(OH)₃] + 2 e⁻ ⇌ [GeOCl(OH)]²⁻ + H₂O", "known_error": "Against 76 potentials that were measured, or follow from measured constants, ωB97M-V's values with no outer waters were 0.47 V off on average (83% of their mean size), with a mean error of +0.43. The other methods' average misses were: PBE0-D3(BJ) 0.36, r²SCAN-D4 0.27, LC-ωPBE-D3(BJ) 0.44, CCSD(T) 0.29 (on 12). Between like-charged cases that differ only in the ion or the ligand, the 104 changes were off by 29% of their measured mean size, and 99% of the 83 of 0.2 V or more had the right sign. Within one oxidation state, the 46 changes were off by 18% of their measured mean size, and 100% of the 35 of 0.2 V or more had the right sign. The check of ωB97M-V, whose marks were 0.3 V, 50% and 85%, was missed. For the 2 with this case's charges, the mean error was −0.12. For the 6 with this ligand, the mean error was +0.51, with a standard deviation of 0.38. Too few have this ion to give an error for those.", "standard potential against the hydrogen electrode, in V": {"ωB97M-V": -0.93, "PBE0-D3(BJ)": -1.09, "r²SCAN-D4": -1.1, "LC-ωPBE-D3(BJ)": -1.23, "CCSD(T)": -1.0}, "agreement": "The 5 methods agree in sign, and span 0.30, or 32% of ωB97M-V's value. They share the structures and the model of the water, whose errors aren't in that spread.", "in_another_continuum": {"ωB97M-V in C-PCM": -1.01}}], "free_energy's_parts_kJ_per_mol, with H₂ as the reductant": {"ωB97M-V energy in a vacuum": 3347.1, "ωB97M-V SMD solvation": -868.7, "the protons' cited hydration": -2225.1, "B3LYP-D4 nuclear motion, with spin and symmetry": -74.0, "total with no outer waters": 179.4, "ωB97M-V change to the model with outer waters": -32.5, "total with 12 outer waters": 146.9}, "species": [{"species": "[GeCl(OH)₃]", "spin": "singlet", "coordination_number": 4, "shape": "tetrahedral", "bonds_to_the_centre": [{"donor": "Cl", "B3LYP-D4_lengths_Å": [2.153], "ωB97M-V_bond_orders": [0.87]}, {"donor": "OH", "B3LYP-D4_lengths_Å": [1.77, 1.771, 1.774], "ωB97M-V_bond_orders": [0.79, 0.78, 0.78]}], "ωB97M-V_charges_e": {"Ge": 1.64, "Cl": -0.33, "OH, on average": -0.44}, "most_positive_proton": {"on": "O", "ωB97M-V_charge_e": 0.426, "B3LYP-D4_bond_length_Å": 0.973}, "ωB97M-V_levels_eV": {"highest filled": -11.66, "lowest empty": 0.359}, "ωB97M-V_dipole_D": 5.13, "ωB97M-V_SMD_solvation_energy_kJ_per_mol": -66.9, "CCSD_T1_diagnostic": 0.0125, "B3LYP-D4_zero_point_energy_kJ_per_mol": 107.8, "symmetry_number": 3, "searched": {"relaxations by the learned potential": 264, "constitutions ranked by DFT": 6, "forms that DFT began to relax": 8}, "other_forms": [{"form": "[GeCl(OH)₃(H₂O)]", "spin": "singlet", "shape": "trigonal bipyramidal", "donors": {"Cl": 1, "OH": 3, "H₂O": 1}, "free_energy_above_it_with_no_outer_waters_kJ_per_mol": {"ωB97M-V": 14.0, "PBE0-D3(BJ)": 17.4, "r²SCAN-D4": 10.5, "LC-ωPBE-D3(BJ)": 20.3}}], "B3LYP-D4_harmonic_wavenumbers_cm⁻¹": "73 129 169 184 214 227 233 255 408 675 702 707 909 934 944 3751 3754 3760", "B3LYP-D4_atoms_Å": "Ge 0.000 0.000 0.000; Cl 0.939 -1.101 1.594; O 1.176 0.785 -1.066; O -0.908 1.277 0.821; O -0.996 -1.209 -0.834; H -1.323 -0.888 -1.692; H -1.300 1.915 0.199; H 1.636 0.150 -1.643", "forms_compared_with_outer_waters": {"about": "Each is from its own search, and as DFT left it. Their free energies are by ωB97M-V and the learned potential's vibrations, and are unsure by about 10 kJ/mol. ", "forms": [{"form": "[GeCl(OH)₃]", "spin": "singlet", "shape": "tetrahedral", "donors": {"Cl": 1, "OH": 3}, "free_energy_kJ_per_mol": 0}, {"form": "[GeCl(OH)₃(H₂O)]", "spin": "singlet", "shape": "trigonal bipyramidal", "donors": {"Cl": 1, "OH": 3, "H₂O": 1}, "free_energy_kJ_per_mol": 13}]}, "its_clusters_with_outer_waters": [{"hydrogen_bonds_given_to_the_outer_waters": 3, "hydrogen_bonds_taken_from_them": 3, "ωB97M-V_charge_on_them_e": 0.14, "B3LYP-D4_bonds_to_the_centre_Å": {"Cl": [2.161], "OH": [1.756, 1.775, 1.775]}, "ωB97M-V_chemical_potential_less_that_with_no_outer_waters_kJ_per_mol": 8.0}], "the_first_cluster's_B3LYP-D4_atoms_Å": "Ge 0.000 0.000 0.000; Cl 1.515 -0.367 1.497; O 0.748 0.711 -1.445; O -1.138 1.154 0.677; O -0.696 -1.593 -0.359; H -1.397 -1.522 -1.071; H -2.022 1.095 0.192; H 1.238 0.023 -1.984; O -4.940 2.493 -4.554; H -4.495 1.794 -5.100; H -5.789 2.104 -4.292; O 1.374 2.400 -4.780; H 1.973 2.459 -4.001; H 0.489 2.500 -4.372; O -3.616 0.638 -6.065; H -4.140 -0.158 -6.243; H -2.848 0.327 -5.520; O -2.552 -1.246 -2.246; H -2.169 -0.891 -3.094; H -3.134 -1.980 -2.493; O -3.410 0.902 -0.665; H -3.466 1.683 -1.265; H -3.199 0.142 -1.254; O -0.904 2.255 -3.143; H -1.749 2.611 -2.782; H -0.427 1.810 -2.412; O 1.159 -3.310 -1.476; H 0.445 -2.791 -1.036; H 0.699 -3.969 -2.018; O -3.416 3.051 -2.391; H -4.002 2.884 -3.178; H -3.632 3.941 -2.075; O 1.054 -0.343 -5.279; H 1.226 0.624 -5.182; H 1.454 -0.728 -4.468; O -1.551 -0.042 -4.433; H -1.370 0.830 -3.993; H -0.666 -0.288 -4.805; O 2.757 2.480 -2.322; H 2.741 3.370 -1.938; H 2.060 1.984 -1.843; O 2.076 -1.158 -2.824; H 1.809 -2.013 -2.391; H 3.036 -1.089 -2.711"}, {"species": "[GeOCl(OH)]²⁻", "spin": "singlet", "coordination_number": 3, "shape": "trigonal pyramidal", "bonds_to_the_centre": [{"donor": "Cl", "B3LYP-D4_lengths_Å": [2.84], "ωB97M-V_bond_orders": [0.31]}, {"donor": "O", "B3LYP-D4_lengths_Å": [1.75], "ωB97M-V_bond_orders": [1.17]}, {"donor": "OH", "B3LYP-D4_lengths_Å": [1.942], "ωB97M-V_bond_orders": [0.64]}], "ωB97M-V_charges_e": {"Ge": 0.63, "Cl": -0.8, "O": -1.24, "OH": -0.6}, "most_positive_proton": {"on": "O", "ωB97M-V_charge_e": 0.37, "B3LYP-D4_bond_length_Å": 0.97}, "ωB97M-V_levels_eV": {"highest filled": -7.539, "lowest empty": 1.345}, "ωB97M-V_dipole_D": 8.03, "ωB97M-V_SMD_solvation_energy_kJ_per_mol": -904.8, "CCSD_T1_diagnostic": 0.0205, "B3LYP-D4_zero_point_energy_kJ_per_mol": 39.6, "symmetry_number": 0.5, "searched": {"relaxations by the learned potential": 132, "constitutions ranked by DFT": 3, "forms that DFT began to relax": 7}, "B3LYP-D4_harmonic_wavenumbers_cm⁻¹": "76 117 169 260 300 426 715 779 3776", "B3LYP-D4_atoms_Å": "Ge 0.000 0.000 0.000; Cl -2.793 -0.240 0.457; O -0.013 0.154 -1.743; O 0.301 -1.917 0.078; H 0.344 -2.197 1.006", "its_clusters_with_outer_waters": [{"hydrogen_bonds_given_to_the_outer_waters": 1, "hydrogen_bonds_taken_from_them": 7, "ωB97M-V_charge_on_them_e": -0.66, "B3LYP-D4_bonds_to_the_centre_Å": {"Cl": [2.695], "O": [1.774], "OH": [1.917]}, "ωB97M-V_chemical_potential_less_that_with_no_outer_waters_kJ_per_mol": -47.6}], "the_first_cluster's_B3LYP-D4_atoms_Å": "Ge 0.000 0.000 0.000; Cl -1.900 -1.284 1.418; O -0.434 -0.638 -1.598; O 1.358 -1.288 0.419; H 1.715 -1.111 1.318; O -0.495 2.490 2.346; H -0.142 2.050 1.543; H -0.058 3.355 2.385; O -0.293 0.095 3.830; H -0.324 1.009 3.476; H -0.830 -0.412 3.185; O 2.752 -4.162 -1.821; H 3.061 -3.227 -1.759; H 2.036 -4.194 -1.140; O 3.252 -1.421 -1.556; H 2.706 -1.129 -2.319; H 2.623 -1.344 -0.793; O 1.039 -3.536 -3.973; H 1.144 -2.557 -3.943; H 1.667 -3.851 -3.283; O -2.530 0.548 -2.735; H -1.742 0.114 -2.287; H -2.868 1.192 -2.078; O 2.211 -0.781 3.076; H 1.342 -0.436 3.401; H 2.812 -0.021 3.119; O 1.320 -0.818 -3.477; H 0.616 -0.690 -2.742; H 1.247 -0.054 -4.065; O -3.115 1.652 1.720; H -2.285 2.099 1.993; H -2.847 0.710 1.642; O 0.670 -3.896 0.017; H 0.930 -2.967 0.248; H -0.025 -3.755 -0.670; O -1.062 -3.159 -2.028; H -0.850 -2.188 -1.840; H -0.453 -3.387 -2.762; O -3.521 2.465 -0.871; H -3.400 2.173 0.068; H -4.479 2.575 -0.974"}], "run_times": ["a search by a learned potential (OrbMol-v2, with a cheap continuum), with single points by B3LYP-D4 in C-PCM water in PySCF, 2 runs (3 to 14 atoms): 18 to 58 s each on 8 vCPUs (AMD EPYC).", "relaxation of the likeliest forms by B3LYP-D4 in C-PCM water, in PySCF, 3 runs (3 to 8 atoms): 17 to 237 s each on 4 vCPUs (AMD EPYC).", "a search by a learned potential (OrbMol-v2, with a cheap continuum), with single points and forces by B3LYP-D4 in C-PCM water in PySCF, 2 runs (8 to 14 atoms): 68 to 74 s each on 8 vCPUs (AMD EPYC, Intel Xeon).", "relaxation of the likeliest forms by B3LYP-D4 in C-PCM water, in PySCF (11 atoms): 244 s on 8 vCPUs (Intel Xeon).", "vibrations by B3LYP-D4 in C-PCM water, in PySCF, 5 runs (2 to 11 atoms): 5 to 241 s each on 4 vCPUs (AMD EPYC, Intel Xeon).", "def2-TZVPD single points in PySCF, in four functionals in SMD water, and in ωB97M-V also in C-PCM and a vacuum, 8 runs (2 to 11 atoms): 5 to 164 s each on 4 vCPUs (AMD EPYC).", "a search for forms with more bound waters by a learned potential (OrbMol-v2, with a cheap continuum), with single points by B3LYP-D4 in C-PCM water in PySCF, 2 runs (8 to 14 atoms): 20 to 31 s each on 8 vCPUs (Intel Xeon).", "a search of outer waters by a learned potential (OrbMol-v2, with a cheap continuum), 3 runs (41 to 47 atoms): 612 to 739 s each on 32 vCPUs (AMD EPYC, Intel Xeon).", "relaxation with outer waters by B3LYP-D4 in C-PCM water, in PySCF, 3 runs (41 to 47 atoms): 620 to 812 s each on 16 vCPUs (AMD EPYC, Intel Xeon).", "def2-TZVPD single points in PySCF, in three functionals in SMD water, 3 runs (41 to 47 atoms): 567 to 823 s each on 16 vCPUs (AMD EPYC).", "vibrations with outer waters by B3LYP-D4 in C-PCM water, in PySCF, 2 runs (41 to 44 atoms): 1,422 to 2,032 s each on 32 vCPUs (AMD EPYC).", "relaxation by B3LYP-D4 in C-PCM water, in PySCF (2 atoms): 17 s on 4 vCPUs (AMD EPYC)."]}